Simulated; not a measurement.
{"formula": "V6AlAs", "space_group": "Pm-3", "property": "optical response and colour of a metal", "method": {"name": "r²SCAN", "program": "dft", "known_error": "In our tests on 21 metals, its reflectance near 633 nm missed the measured one by 4 percentage points in the median, but by 19 to 28 in copper, TiN and AuAl₂, and in an earlier test by 38 in VN."}, "notes": ["The spectrum is that of independent particles, without local fields or spin–orbit coupling. The free electrons' damping isn't calculated, but taken as 0.1 eV. The transitions between bands are smeared by 0.1 eV, and their lifetimes, which would smooth peaks and dips, are left out.", "A reflectance is a flat surface's at normal incidence, and the colour is that of its mirror reflection in daylight. They and ε are means over polarisations. The film is free-standing and has that mean ε, and the sunlight is AM1.5G. The sphere is far smaller than the wavelength, and a value for a range is a mean over photon energy. The dip is the lowest clear local minimum from 390 to 750 nm, and its place is only rough.", "These are the figures of the magnetic order that is given, and can change much with that order. The plasma energy and colour can be far off if the moments are false.", "The lowest plasmon is taken as the first energy at which ε₁ rises through zero with an ε₂ under 2, or under 5 if that zero is sharp. The strongest peak of energy loss can lie far higher. Over 8 eV ε₁ often grazes zero, so the plasmon can be many eV wide, and another zero could have counted. Its energy hasn't been tested against measurement."], "caution": "The crystal's structure or ground state is in some doubt; see the notes after the results.", "values": {"unscreened_plasma_energy_of_free_electrons_eV": 3.21, "lowest_plasmon_eV": 21.22, "interband_onset_eV": null, "reflectance_percent": {"450 nm": 60, "550 nm": 58, "633 nm": 61, "650 nm": 61}, "permittivity_at_633_nm": {"ε1": -0.14, "ε2": 31}, "dip_in_reflectance": {"wavelength_nm": 550, "reflectance_percent": 58}, "interband_ε2": {"0.5 eV": 78, "0.75 eV": 47, "1 eV": 43, "1.25 eV": 43, "1.5 eV": 35, "2 eV": 30, "3 eV": 22, "5 eV": 9.8}, "plasmonic_quality_−ε1/ε2_at_633_nm": 0.0, "colour_CIELAB": {"L*": 81, "a*": 1, "b*": -1, "C*": 2}, "sunlight_absorbed_by_an_opaque_piece_percent": 38, "daylight_through_a_10_nm_film_percent": 15, "absorption_of_a_small_sphere_in_water_um2_per_um3": {"400 to 700 nm": 10, "700 to 1350 nm": 3.6}, "mean_interband_ε2_from_800_to_2500_nm": 47}, "structure": {"cell": {"a": 4.746}, "sites": [["V", "6f", 0.2524, 0, 0.5], ["Al", "1a", 0, 0, 0], ["As", "1b", 0.5, 0.5, 0.5]], "relaxed_in": "r²SCAN", "starting_structure": "a calculated one, made by putting other elements into a structure from the Materials Project or the Crystallography Open Database and relaxing it with the learned potential PET-OMat"}, "ground_state": {"method": "r²SCAN", "program": "dft", "energy_above_hull_meV_per_atom": 50, "magnetic_order": "ferromagnetic", "kind_of_order_is_decided_in_this_method": false}, "notes_on_the_results": {"notes": ["The mean ε₁ first rises through zero at 0.82 eV, but with an ε₂ of 44 that is too damped to count as a plasmon. The lowest zero that is sharp, or has little loss, is the plasmon at 21.22 eV.", "Up to 8 eV, the mean ε₂ of the transitions between bands has a local peak of 7.0 at 7.4 eV. It is already over 1 at 0.3 eV, the lowest energy that is looked at, so no onset is given. A clear window, in which it stays under 1 just above the plasmon, is looked for only where the plasmon lies under 5 eV.", "The absorption of a small sphere of it in water has no strong, clear peak between 0.5 and 5 eV, but rises to 55 μm² per μm³ by 5 eV. The sphere's plasmon needs ε₁ near −3.5 and a small ε₂.", "The remaining notes are on the crystal's structure and ground state.", "The magnetic order is undecided, since the lowest states are too close to rank with confidence. DFT often gives a metal weak moments that the real one lacks, so this one's may not be real."]}, "run_times": {"this_property": ["r²SCAN single point with independent-particle optics (8 atoms, 864 k-points, 64 empty bands, k·p interpolation between the k-points, spin-polarised): 11 min on 4 vCPUs (AMD EPYC)."]}}